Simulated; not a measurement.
{"formula": "LiCaNp2O8", "space_group": "Cm", "property": "relaxed structure and formation energy", "method": {"name": "r²SCAN+U (U = 1 eV on Np)", "program": "dft", "known_error": "On 18 oxides and halides of Np and Pu in our tests, each left out of the fit of its elements' energies, it missed measured formation enthalpies by 0.04 eV per atom on average, but, partly against estimated enthalpies, it put some halides 0.05 to 0.27 too low."}, "notes": ["A learned potential took the relaxation's first steps, and DFT finished it. No distortion of lower symmetry was looked for, except any that an order of spins or orbitals brings, so the crystal may be unstable against one.", "The values with spin–orbit coupling rest on a further run, with no atom moved and the spins started along c. All the others leave it out.", "The hull is built from a list of measured and predicted phases of these elements, in the same method. Most of those were relaxed by a learned potential and then loosely by DFT, which in a few left the potential's cell as it was.", "The energies of the metals with a U, and of O₂, F₂ and Cl₂, each have a shift that is fitted to measured formation enthalpies.", "A label such as Np1 counts that element's sites, in the structure's order.", "The formation energy is relative to bcc Li, fcc Ca, Np's fitted energy and O₂'s fitted energy.", "Our list of phases has no other structure of this formula, so none was compared.", "The moments on neptunium are the spins alone, without the orbital moment, which opposes the spin and is usually as large or larger. The real moments on neptunium, and their order, may be quite different, or they may vanish.", "Neptunium has no stable isotope, so this crystal is radioactive.", "The formation energy isn't corrected for spin–orbit coupling.", "In our tests on NpO₂ and PuO₂, the gap in r²SCAN+U was 0.9 to 1.4 eV too narrow (against the measured gaps in McCleskey et al., J. Appl. Phys. 113, 013515, 2013).", "With spin–orbit coupling a gap in r²SCAN+U is usually too narrow, so it needn't be nearer the real one than the gap without.", "r²SCAN+U can choose the wrong magnetic order, or give one to a crystal that really has none.", "With a U, an order of the f orbitals can distort a crystal far more than it really does."], "caution": "Some of these results are doubtful; see the notes after them.", "structure": {"cell": {"a": 7.085, "b": 6.678, "c": 6.958, "beta": 91.16}, "sites": [["Li", "2a", 0, 0, 0], ["Ca", "2a", 0.0176, 0, 0.5036], ["Np", "2a", 0.5153, 0, 0.2478], ["Np", "2a", 0.5172, 0, 0.7576], ["O", "2a", 0.3372, 0, 0.0188], ["O", "2a", 0.3386, 0, 0.5025], ["O", "2a", 0.6942, 0, 0.4871], ["O", "2a", 0.6967, 0, 0.0042], ["O", "4b", 0.0154, 0.2214, 0.2442], ["O", "4b", 0.0159, 0.2203, 0.7619]], "relaxed_in": "r²SCAN+U (U = 1 eV on Np)", "before_relaxation": {"source": "a calculated one from the Alexandria database", "space_group": "C2/m", "cell": {"a": 7.202, "b": 6.795, "c": 6.963, "beta": 91.45}, "sites": [["Li", "2a", 0, 0, 0], ["Ca", "2c", 0, 0, 0.5], ["Np", "4i", 0.499, 0, 0.2456], ["O", "4i", 0.3236, 0, 0.0092], ["O", "4i", 0.3241, 0, 0.5096], ["O", "8j", 0.0001, 0.2209, 0.7585]]}}, "values": {"formation_energy_eV_per_atom": -2.799, "energy_above_hull_meV_per_atom": 67, "band_gap_eV": 1.3, "gap_is_direct": false, "least_direct_gap_eV": 1.39, "density_g_per_cm3": 6.55, "volume_Å3_per_atom": 13.71, "magnetic_order": "ferromagnetic", "kind_of_order_is_decided_in_this_method": false, "net_moment_μB_per_formula_unit": 1.0, "band_gap_with_spin_orbit_eV": 1.01, "dimensions_of_bonding": 3, "is_polar": true, "nearest_neighbours_Å": {"Np–O": 1.86, "Li–O": 2.15, "Ca–O": 2.27}, "neighbours": {"Li": "6 O at 2.15 to 2.39 Å [LiO₆ octahedron, uneven bonds, angles 82 to 97°]", "Ca": "6 O at 2.27 to 2.33 Å [CaO₆ octahedron, angles 79 to 101°]", "Np1": "6 O at 1.86 to 2.19 Å [NpO₆ octahedron, uneven bonds, angles 73 to 106°]", "Np2": "6 O (2 at 1.87 and 4 at 2.11 to 2.28 Å, the nearest two 178° apart) [NpO₆ octahedron, uneven bonds, angles 69 to 110°]", "O1 and O4": "2 Np at 2.01 to 2.24 Å and 1 Li at 2.15 to 2.39 Å", "O2 and O3": "2 Np at 2.07 to 2.28 Å and 1 Ca at 2.27 to 2.29 Å", "O5 and O6": "1 Np at 1.86 to 1.87 Å, 1 Li at 2.22 to 2.25 Å and 1 Ca at 2.32 to 2.33 Å"}, "shortest_distances_of_other_pairs_Å": {"Np–Np": 3.41, "Li–Ca": 3.46, "Li–Np": 3.74, "Ca–Np": 3.78}, "lowest_mixture_of_other_formulas": [{"formula": "CaNpO4", "space_group": "P2_1/c", "share_of_atoms": 0.5, "formation_energy_eV_per_atom": -3.193, "structure_is_from": "Alexandria"}, {"formula": "Li2NpO4", "space_group": "Pnma", "share_of_atoms": 0.292, "formation_energy_eV_per_atom": -2.728, "structure_is_by_analogy": true}, {"formula": "NpO3", "space_group": "I4/mcm", "share_of_atoms": 0.167, "formation_energy_eV_per_atom": -2.846, "structure_is_by_analogy": true}, {"formula": "O2", "share_of_atoms": 0.042}], "energy_above_that_mixture_meV_per_atom": 67}, "notes_on_the_results": {"notes": ["Another state ties with parallel spins, which are shown by convention.", "The lowest orders that were compared lie within 1 meV per magnetic atom of each other, so in this method the crystal would order only below about 10 K, if at all, unless other pairs of spins couple more strongly.", "The crystal's relaxation began in space group C2/m with 12 atoms in the primitive cell, and didn't keep that symmetry.", "Through its 6 O, Li shares edges with 2 Ca, and corners with 8 Np. Through its 6 O, Ca shares edges with 2 Li, and corners with 8 Np. Through its 6 O, each Np shares edges with 2 Np, and corners with 4 Li and 4 Ca.", "The magnetic order is undecided, since the lowest states are too close to rank with confidence.", "Occupations of the f shells' natural orbitals, out of 1 for each spin, with U = 1 eV on Np: Np2, majority 1.00, 0.54, 0.32, 0.23, 0.17, 0.12, 0.08 and minority 0.46, 0.24, 0.19, 0.16, 0.10, 0.08, 0.01; Np1, 0.53, 0.38, 0.27, 0.23, 0.19 × 2, 0.03 in both spins. These 5f orbitals are found without spin–orbit coupling, which would mix them, so the real states are combinations of them.", "The electrons with a U may settle in several states, and this is the lowest that a search found in this cell. The orbitals with a U have less symmetry than the starting structure, and the atoms were free to follow.", "The band gap runs from the top of the valence bands at Γ in the majority spin to the bottom of the conduction bands at the zone-boundary point k = (1, 0, 0) in the other. The least direct gap within one spin lies at Γ. Here k is in the reciprocal axes of the conventional cell."]}, "run_times": {"relaxation_and_ground_state": ["The learned potential PET-OMat, first guess at the structure, which DFT may not use (12 atoms): 6 s on 4 vCPUs (AMD EPYC).", "r²SCAN+U single point, 18 runs: from 17 s (12 atoms, 32 k-points, light settings) to 1.8 min (24 atoms, 16 k-points, spin-polarised, light settings) on 4 vCPUs (Intel Xeon), summing to 20 min.", "r²SCAN+U single point (12 atoms, 64 k-points, spin-polarised): 30 s on 16 vCPUs (Intel Xeon).", "r²SCAN+U search for the lowest filling of the orbitals, 3 runs (12 atoms, 18 k-points, spin-polarised, light settings): 23 s to 2.5 min each on 4 vCPUs (Intel Xeon), summing to 4.0 min.", "r²SCAN+U relaxation, 4 runs (spin-polarised): from 45 s (12 atoms, 64 k-points, 2 steps) to 6.7 min (12 atoms, 108 k-points, 23 steps) on 16 vCPUs (Intel Xeon), summing to 14 min.", "r²SCAN+U single point with band energies, 2 runs (12 atoms, 256 k-points, spin-polarised): 47 s (bands at 21 k-points) and 77 s (bands at 89 k-points) on 16 vCPUs (Intel Xeon).", "r²SCAN+U single point with band energies (12 atoms, 32 k-points, bands at 13 k-points, spin-polarised): 62 s on 4 vCPUs (Intel Xeon).", "r²SCAN+U+SOC single point with band energies, 2 runs (12 atoms, 32 k-points): 92 s (bands at 13 k-points) and 5.7 min (with a search for the band edges over many further k-points) on 16 vCPUs (Intel Xeon).", "Together these used 8.1 vCPU-hours."]}}